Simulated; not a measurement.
{"formula": "Zr4Pt2O", "space_group": "I4/mmm", "property": "electric field gradients and quadrupole couplings", "method": {"name": "r²SCAN", "program": "dft", "known_error": "In our tests on 74 crystals, 83 quadrupole couplings of various elements lay typically 10% from the measured ones, and within 25% four times in five, though small ones can be far off."}, "notes": ["The gradients are for atoms at rest. Vzz is the tensor's principal value of largest size. A coupling is the size of eQVzz/h, for the isotope's tabulated quadrupole moment Q (Stone, IAEA, INDC(NDS)-0833, 2021). A site's number counts its element's sites in the structure's order.", "Spin–orbit coupling is left out, which can move the gradients at and beside Pt. In our tests it moved some heavy elements' by next to nothing, and Bi's in Bi₂Se₃ by over half."], "caution": "Some of these results are doubtful; see the notes after them.", "structure": {"cell": {"a": 4.312, "c": 14.005}, "sites": [["Zr", "4c", 0, 0.5, 0], ["Zr", "4e", 0, 0, 0.1851], ["Pt", "4e", 0, 0, 0.366], ["O", "2a", 0, 0, 0]], "relaxed_in": "r²SCAN", "starting_structure": "a calculated one from the Alexandria database"}, "values": {"sites": {"Zr1": {"Vzz_1e21_V_per_m2": 5.72, "asymmetry": 0.5, "isotope": "91Zr", "quadrupole_coupling_size_MHz": 24.3, "highest_NQR_line_MHz": 7.0}, "Zr2": {"Vzz_1e21_V_per_m2": 2.56, "asymmetry": 0.0, "isotope": "91Zr", "quadrupole_coupling_size_MHz": 10.9, "highest_NQR_line_MHz": 3.27}, "Pt": {"Vzz_1e21_V_per_m2": null}, "O": {"Vzz_1e21_V_per_m2": 3.07, "asymmetry": 0.0, "Vzz_axis": "along c", "isotope": "17O", "quadrupole_coupling_size_MHz": 1.9, "highest_NQR_line_MHz": 0.571}}}, "ground_state": {"method": "r²SCAN", "program": "dft", "energy_above_hull_meV_per_atom": 87, "magnetic_order": "none"}, "notes_on_the_results": {"notes": ["In 10²¹ V/m², Vzz comes out as +26.0 (asymmetry 0.00) at Pt. That isn't given as a value, since it's what is left of large parts that cancel, on which our codes have disagreed.", "By Löwdin's projections, O's p orbital along the axis of Vzz holds 1.63 electrons, and the two across it 1.65 each on average. These counts move charge from anions to cations, so they compare only between sites with like neighbours, and to about 0.03 electron. In our tests an imbalance of under 0.2 electron followed the gradient poorly.", "At Zr1 and Zr2, a coarser mesh of k-points may change the gradient by up to a quarter, or by 0.04 × 10²¹ V/m² where it is small.", "The remaining notes are on the crystal's structure and ground state.", "Another structure of this formula, one built by analogy with a form of Zr₄Pd₂O, in space group Fd-3m, lies 76 meV per atom below the crystal."]}, "run_times": {"this_property": ["r²SCAN single point with electric field gradients (7 atoms, 3,087 k-points): 17 s on 16 vCPUs (Intel Xeon).", "r²SCAN single point with electric field gradients (7 atoms, 1,728 k-points): 35 s on 4 vCPUs (Intel Xeon).", "r²SCAN single point (7 atoms, 800 k-points): 30 s on 4 vCPUs (Intel Xeon).", "Together these used 8.9 vCPU-minutes."]}}